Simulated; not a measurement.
{"formula": "Li4Cu3Mn(PO4)4", "space_group": "Pm", "property": "Bader charges", "method": {"name": "r²SCAN+U (U = 3 eV on Cu and 1.7 eV on Mn), with Bader's analysis of the density", "program": "our DFT code", "known_error": "In our tests on over 100 crystals, our DFT code's and VASP's mean charges of an element differed by 0.01 e in the median, and by about 0.3 e at most, in perchlorates, where our DFT code's match a calculation with all the electrons."}, "notes": ["Sites are numbered by element in the order of the structure's list, and are given only where an element's atoms differ by 0.05 e or more.", "A Bader charge is not an oxidation state: in a salt it's usually smaller, and in an alloy it also counts how the atoms share the space.", "Our own script averages the atoms' charges, and gives any maximum of the density on a bond between two like atoms of a non-metal or metalloid to those atoms.", "The remaining notes are on the crystal's structure and ground state.", "In our tests on ten oxides and oxychlorides of divalent Cu, the gap in r²SCAN with a U missed measured ones by 0.4 eV on average, and was from 1.0 too narrow to 0.4 too wide.", "r²SCAN+U can choose the wrong magnetic order, or give one to a crystal that really has none.", "Where Cu is beyond divalent, the gap and the moments can be false: r²SCAN with a U gave both to LaCuO₃, whose films are paramagnetic metals (Wang et al., arXiv:2504.07369, 2025)."], "caution": "The crystal's structure or ground state is in some doubt; see the notes after the results.", "structure": {"cell": {"a": 4.706, "b": 6.105, "c": 9.929, "beta": 91.06}, "sites": [["Li", "2c", 0, 0.2527, 0], ["Li", "2c", 0.4902, 0.2538, 0.5149], ["Cu", "1a", 0.5515, 0, 0.2229], ["Cu", "1a", 0.9407, 0, 0.7242], ["Cu", "1b", 0.4428, 0.5, 0.7948], ["Mn", "1b", 0.0291, 0.5, 0.2904], ["P", "1a", 0.081, 0, 0.4149], ["P", "1a", 0.4209, 0, 0.9132], ["P", "1b", 0.5774, 0.5, 0.0965], ["P", "1b", 0.9063, 0.5, 0.6112], ["O", "1a", 0.1794, 0, 0.565], ["O", "1a", 0.3174, 0, 0.0612], ["O", "1a", 0.7474, 0, 0.905], ["O", "1a", 0.7547, 0, 0.4008], ["O", "1b", 0.2339, 0.5, 0.6173], ["O", "1b", 0.2542, 0.5, 0.0974], ["O", "1b", 0.6954, 0.5, 0.9516], ["O", "1b", 0.7854, 0.5, 0.4658], ["O", "2c", 0.2201, 0.2025, 0.3504], ["O", "2c", 0.2817, 0.2021, 0.8461], ["O", "2c", 0.7155, 0.2997, 0.1687], ["O", "2c", 0.776, 0.2968, 0.6793]], "relaxed_in": "r²SCAN+U (U = 3 eV on Cu and 1.7 eV on Mn)", "starting_structure": "a calculated one from the Materials Project"}, "values": {"mean_charges_e": {"Li": 0.91, "Cu": 1.34, "Mn": 1.61, "P": 3.86, "O": -1.54}, "charges_of_unlike_sites_e": {"O1": -1.53, "O2": -1.52, "O3": -1.54, "O4": -1.53, "O5": -1.54, "O6": -1.6, "O7": -1.53, "O8": -1.59, "O9": -1.57, "O10": -1.53, "O11": -1.54, "O12": -1.53}, "mean_basin_volumes_Å3": {"Li": 3.2, "Cu": 9.5, "Mn": 10.0, "P": 2.8, "O": 13.9}}, "ground_state": {"method": "r²SCAN+U", "program": "our DFT code", "energy_above_hull_meV_per_atom": 12, "magnetic_order": "ferrimagnetic", "kind_of_order_is_decided_in_this_method": false}, "notes_on_the_results": {"notes": ["The remaining notes are on the crystal's structure and ground state.", "The magnetic order is undecided, since the lowest states are too close to rank with confidence.", "In rougher runs, whose k-points may differ, another magnetic order lies only 1.9 meV per Cu or Mn atom above the one that is given, and has a gap in r²SCAN+U that is about 0.3 eV wider."]}, "run_times": {"this_property": ["Our DFT code, r²SCAN+U single point with Bader charges (28 atoms, 140 k-points, spin-polarised): 1.9 min on 16 vCPUs (Intel Xeon)."]}}